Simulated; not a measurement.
{"formula": "Sc3TiNb3N8", "space_group": "R-3m", "property": "orbital make-up of the electronic states", "method": {"name": "r²SCAN, with Löwdin's projections of the states", "program": "our DFT code", "known_error": "In our tests on 61 crystals, our DFT code and VASP agreed within 0.05 eV on a centre and 1 point on a share nine times in ten, but another choice of orbitals often changes a share by 10 to 60% of itself, and typically moves a centre by 0.1 eV, or by 0.3 for an early metal's d and 0.7 for a metal's p."}, "notes": ["Our DFT code projects the states on free atoms' orbitals, made orthogonal by Löwdin's method, and our own script averages over energy, so counts and shares are approximate.", "A shell's centre is the mean energy of the middle 80% of its filled states, over all its element's atoms, and its marks are the means around their 10% and 90% points. Its count includes its share of the bonds, so a formally empty shell has one too.", "What a shell has below the lowest energy that is counted, as in the 2s bands of N, O and F, is left out, so its count can be short.", "Energies are from the Fermi level, and states are counted down to −12 eV. A shell may have gaps between its marks, so its centre is a mean and needn't be a level. Weight in a distant band can pull a mark far out, and the centre too.", "Densities of states are of both spins, and are converged to about 5%, except beside narrow peaks and in dips. Those at the Fermi level are averaged over about 0.1 eV, so beside a steep edge they take in its tail.", "The rest of the states lies in shells that aren't named, such as most elements' outer s, or in no orbital, as between the atoms. Most metals' empty p shells aren't projected on, so their neighbours' counts and shares take in part of that weight.", "The d shell of Sc is wide enough to take in part of the neighbours' states, so its weight in the filled states and at the Fermi level can be too high."], "values": {"filled_shells": {"Sc 3d": {"electrons_per_atom": 1.5, "centre_eV": -4.11, "lower_mark_eV": -6.2, "upper_mark_eV": -1.1}, "Ti 3d": {"electrons_per_atom": 2.2, "centre_eV": -4.54, "lower_mark_eV": -6.2, "upper_mark_eV": -2.3}, "Nb 4d": {"electrons_per_atom": 3.2, "centre_eV": -4.45, "lower_mark_eV": -6.6, "upper_mark_eV": -0.6}, "N 2p": {"electrons_per_atom": 4.1, "centre_eV": -4.54, "lower_mark_eV": -6.3, "upper_mark_eV": -2.5}}, "states_at_the_fermi_level_per_eV_per_atom": 0.23, "mean_states_per_eV_per_atom_in_ranges_from_the_fermi_level": {"−1.5 to 0 eV": 0.16, "−0.3 to 0 eV": 0.21, "0 to 0.3 eV": 0.24, "0 to 1.5 eV": 0.37}, "shares_at_the_fermi_level_percent": {"Nb 4d": 50, "N 2p": 24, "Sc 3d": 14, "Ti 3d": 9, "the rest": 3}, "states_at_the_fermi_level_per_eV_per_atom_of_its_element": {"Sc 3d": 0.16, "Ti 3d": 0.32, "Nb 4d": 0.59, "N 2p": 0.1}}, "structure": {"cell": {"a": 6.144, "c": 15.475}, "sites": [["Sc", "9d", 0.5, 0, 0.5], ["Ti", "3a", 0, 0, 0], ["Nb", "9e", 0.5, 0, 0], ["N", "6c", 0, 0, 0.2499], ["N", "18h", 0.1604, 0.8396, 0.0761]], "relaxed_in": "r²SCAN", "starting_structure": "a calculated one from the Alexandria database"}, "ground_state": {"method": "r²SCAN", "program": "our DFT code", "energy_above_hull_meV_per_atom": 80, "magnetic_order": "none"}, "notes_on_the_results": {"notes": ["Within 1.5 eV of the Fermi level the density of states, per eV and atom and averaged over about 0.1 eV, is highest (0.52) at +0.55 eV. Within 1.5 eV of the Fermi level it is lowest (0.087) at the lower end of that range."]}, "run_times": {"this_property": ["Our DFT code, r²SCAN single point with density of states (15 atoms, 7×7×7 k-mesh, 13×13×13 k-mesh for the density of states): 22 s on 16 vCPUs (AMD EPYC)."]}}